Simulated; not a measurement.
{"formula": "La2CoScO6", "space_group": "Fm-3m", "property": "electric field gradients and quadrupole couplings", "method": {"name": "r²SCAN+U (U = 2.3 eV on Co)", "program": "dft", "known_error": "In our tests on 74 crystals, none a known magnet or with a U, 83 quadrupole couplings lay typically 10% from the measured ones, but small ones can be far off, and in four salts with nearly degenerate d orbitals Fe's Mössbauer splittings were mostly 1.6 to 3 times too large."}, "notes": ["The gradients are for atoms at rest. Vzz is the tensor's principal value of largest size. A coupling is the size of eQVzz/h, for the isotope's tabulated quadrupole moment Q (Stone, IAEA, INDC(NDS)-0833, 2021).", "The remaining notes are on the crystal's structure and ground state.", "In a compound of low-spin Fe, Co or Ni without moments, the gap in r²SCAN+U can be too wide as well as too narrow."], "values": {"sites": {"La": {"Vzz_1e21_V_per_m2": 0.0}, "Co": {"Vzz_1e21_V_per_m2": 0.0}, "Sc": {"Vzz_1e21_V_per_m2": 0.0}, "O": {"Vzz_1e21_V_per_m2": 2.98, "asymmetry": 0.0, "Vzz_axis": "along ⟨100⟩ (along its bonds to Co and Sc)", "isotope": "17O", "quadrupole_coupling_size_MHz": 1.84, "highest_NQR_line_MHz": 0.553}}}, "structure": {"cell": {"a": 7.802}, "sites": [["La", "8c", 0.25, 0.25, 0.25], ["Co", "4a", 0, 0, 0], ["Sc", "4b", 0.5, 0.5, 0.5], ["O", "24e", 0.2408, 0, 0]], "relaxed_in": "r²SCAN+U (U = 2.3 eV on Co)", "starting_structure": "a calculated one from the Alexandria database"}, "ground_state": {"method": "r²SCAN+U", "program": "dft", "energy_above_hull_meV_per_atom": 44, "magnetic_order": "none"}, "notes_on_the_results": {"notes": ["Among the atoms of O, Vzz lies along 3 different directions.", "By Löwdin's projections, O's p orbital along the axis of Vzz holds 1.61 electrons, and the two across it 1.69 each on average. These counts move charge from anions to cations, so they compare only between sites with like neighbours, and to about 0.03 electron. In our tests an imbalance of under 0.2 electron followed the gradient poorly.", "The remaining notes are on the crystal's structure and ground state.", "The crystal lies 44 meV per atom above another structure of this formula, one from our own calculations in space group P2_1/c."]}, "run_times": {"this_property": ["r²SCAN+U single point with electric field gradients (10 atoms, 7×7×7 k-mesh): 8 s on 4 vCPUs (AMD EPYC).", "r²SCAN+U single point (10 atoms, 7×7×7 k-mesh): 8 s on 4 vCPUs (AMD EPYC).", "Together these used 64 vCPU-seconds."]}}